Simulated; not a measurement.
{"formula": "As2Te5", "space_group": "C2/m", "property": "relaxed structure and formation energy", "method": {"name": "r²SCAN+rVV10", "program": "dft", "known_error": "On crystals of molecules or chains in our tests, it missed measured formation enthalpies by 0.07 eV per atom and volumes by 3% on average. Its competing phases and elements may have used one too. Put on one zero, their energies agreed within 0.13 meV per atom in nine of ten, but about one magnetic run in fifty ended in another state."}, "notes": ["The values with spin–orbit coupling rest on a further run, with no atom moved. All the others leave it out.", "The hull is built from a list of measured and predicted phases of these elements, in the same method. Most of those were relaxed by a learned potential and then loosely by DFT, which in a few left the potential's cell as it was.", "A label such as Te1 counts that element's sites, in the structure's order.", "The formation energy is relative to grey As and trigonal Te.", "Our list of phases has no other structure of this formula, so none was compared."], "caution": "Some of these results are doubtful; see the notes after them.", "values": {"formation_energy_eV_per_atom": 0.041, "energy_above_hull_meV_per_atom": 46, "cohesive_energy_eV_per_atom": 2.62, "band_gap_eV": 0.0, "states_at_fermi_level_per_eV_per_atom": 0.04, "unenhanced_sommerfeld_coefficient_mJ_per_K2_per_mol_of_atoms": 0.1, "density_g_per_cm3": 6.0, "volume_Å3_per_atom": 31.13, "magnetic_order": "none", "formation_energy_with_spin_orbit_eV_per_atom": 0.041, "band_gap_with_spin_orbit_eV": 0.0, "states_at_fermi_level_with_spin_orbit_per_eV_per_atom": 0.04, "dimensions_of_bonding": 1, "is_polar": false, "nearest_neighbours_Å": {"As–Te": 2.65, "Te–Te": 3.0}, "neighbours": {"As": "3 Te (1 at 2.65 and 2 at 2.69 Å) and 2 As at 3.10 Å", "Te1": "4 Te at 3.00 Å", "Te2": "2 As at 2.69 Å (97° apart)", "Te3": "1 As at 2.65 Å and 2 Te at 3.00 Å"}, "lowest_mixture_of_other_formulas": [{"formula": "As2Te3", "space_group": "C2/m", "share_of_atoms": 0.714, "formation_energy_eV_per_atom": -0.007, "structure_is_from": "the Materials Project"}, {"formula": "Te", "share_of_atoms": 0.286}], "energy_above_that_mixture_meV_per_atom": 46}, "structure": {"cell": {"a": 14.142, "b": 4.037, "c": 8.481, "beta": 115.83}, "sites": [["As", "4i", 0.2816, 0, 0.1531], ["Te", "2a", 0, 0, 0], ["Te", "4i", 0.2174, 0, 0.6366], ["Te", "4i", 0.5132, 0, 0.7489]], "relaxed_in": "r²SCAN+rVV10", "before_relaxation": {"source": "a calculated one from the Open Quantum Materials Database", "space_group": "C2/m", "cell": {"a": 15.414, "b": 4.024, "c": 9.173, "beta": 123.09}, "sites": [["As", "4i", 0.3822, 0, 0.1618], ["Te", "2a", 0, 0, 0], ["Te", "4i", 0.1469, 0, 0.6721], ["Te", "4i", 0.4125, 0, 0.7047]]}}, "notes_on_the_results": {"notes": ["DFT reaches this structure both by itself and after a learned potential has taken the relaxation's first steps. No distortion of lower symmetry was looked for, except any that an order of spins or orbitals brings, so the crystal may be unstable against one.", "The states at the Fermi level are averaged over about 0.1 eV. Its bands overlap so little that this average may be what gives it most of them, so they and the Sommerfeld coefficient are only rough.", "The crystal's relaxation moved far from the starting structure.", "The strongest bonds, judged by their lengths, form chains, and the shortest contact between those is As–As at 3.10 Å.", "No moments survive from a start with parallel spins.", "It has no gap, as the valence and conduction bands overlap, by at least 0.11 eV.", "With spin–orbit coupling it has no gap, as the valence and conduction bands overlap by at least 0.07 eV. Without it there is none, as they overlap by at least 0.11 eV. The two overlaps come from different k-points, so a change in them needn't all be the coupling's.", "Its bands, in r²SCAN+rVV10, touch or overlap only slightly, and that functional can close a real gap."]}, "run_times": {"relaxation_and_ground_state": ["The learned potential PET-MAD, first guess at the structure, which DFT may not use (7 atoms): 11 s on 4 vCPUs (Intel Xeon).", "r²SCAN+rVV10 single point, 3 runs (7 atoms): from 8 s (200 k-points, light settings) to 12 s (36 k-points, spin-polarised) on 4 vCPUs (AMD EPYC), summing to 29 s.", "r²SCAN+rVV10 single point (7 atoms, 200 k-points, spin-polarised, light settings): 5 s on 16 vCPUs (AMD EPYC).", "r²SCAN+rVV10 relaxation, 4 runs (7 atoms): from 11 s (200 k-points, 7 steps) to 27 s (180 k-points, 13 steps) on 16 vCPUs (AMD EPYC), summing to 71 s.", "r²SCAN+rVV10 relaxation (7 atoms, 48 k-points, 14 steps): 35 s on 4 vCPUs (AMD EPYC).", "r²SCAN+rVV10 single point with band energies, 2 runs (7 atoms, 200 k-points): 6 s (bands at 30 k-points) and 12 s (bands at 285 k-points) on 16 vCPUs (AMD EPYC).", "r²SCAN+rVV10 single point with band energies (7 atoms, 200 k-points, bands at 16 k-points): 15 s on 4 vCPUs (AMD EPYC).", "r²SCAN+rVV10 single point with density of states (7 atoms, 108 k-points, 864-point k-mesh for the density of states): 12 s on 16 vCPUs (AMD EPYC).", "r²SCAN+rVV10+SOC single point with density of states (7 atoms, 108 k-points, 864-point k-mesh for the density of states): 1.8 min on 16 vCPUs (AMD EPYC).", "r²SCAN+rVV10+SOC single point with band energies (7 atoms, 108 k-points, bands at 12 k-points): 10 s on 16 vCPUs (AMD EPYC).", "Together these used 66 vCPU-minutes."]}}